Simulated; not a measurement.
{"formula": "ZnRu2O6", "space_group": "P4_2/mnm", "property": "orbital make-up of the electronic states", "method": {"name": "r²SCAN, with Löwdin's projections of the states", "program": "our DFT code", "known_error": "In our tests on 61 crystals, our DFT code and VASP agreed within 0.05 eV on a centre and 1 point on a share nine times in ten, but another choice of orbitals often changes a share by 10 to 60% of itself, and typically moves a centre by 0.1 eV, or by 0.3 for an early metal's d and 0.7 for a metal's p."}, "notes": ["Our DFT code projects the states on free atoms' orbitals, made orthogonal by Löwdin's method, and our own script averages over energy, so counts and shares are approximate.", "A shell's centre is the mean energy of the middle 80% of its filled states, over all its element's atoms, and its marks are the means around their 10% and 90% points. Its count includes its share of the bonds, so a formally empty shell has one too.", "What a shell has below the lowest energy that is counted, as in the 2s bands of N, O and F, is left out, so its count can be short.", "In our tests against measurement (in arXiv:1505.05245 and arXiv:2007.11150), r²SCAN put the d states of Zn and Cd 1.6 to 3.2 eV too high.", "Energies are from the valence-band top, and states are counted down to −12 eV, or −17 for Zn 3d. A shell may have gaps between its marks, so its centre is a mean and needn't be a level. Weight in a distant band can pull a mark far out, and the centre too.", "The shares of the highest filled and the lowest empty state are means over any states that are degenerate with them. Those within 0.3 eV can differ, since a flatter band nearby can outweigh that state.", "The rest of the states lies in shells that aren't named, such as most elements' outer s, or in no orbital, as between the atoms. Most metals' empty p shells aren't projected on, so their neighbours' counts and shares take in part of that weight.", "The remaining notes are on the crystal's structure and ground state.", "r²SCAN can choose the wrong magnetic order, or give one to a crystal that really has none."], "caution": "The crystal's structure or ground state is in some doubt; see the notes after the results.", "structure": {"cell": {"a": 4.592, "c": 9.074}, "sites": [["Zn", "2a", 0, 0, 0], ["Ru", "4e", 0, 0, 0.3296], ["O", "4f", 0.3165, 0.3165, 0], ["O", "8j", 0.2983, 0.2983, 0.3247]], "relaxed_in": "r²SCAN", "starting_structure": "a guess, made by putting other elements into another crystal's structure, and relaxing or resizing it with learned potentials"}, "values": {"filled_shells": {"Zn 3d": {"electrons_per_atom": 9.9, "centre_eV": -5.18, "lower_mark_eV": -6.5, "upper_mark_eV": -3.1}, "Ru 4d": {"electrons_per_atom": 5.6, "centre_eV": -4.38, "lower_mark_eV": -7.4, "upper_mark_eV": -0.7}, "O 2p": {"electrons_per_atom": 4.9, "centre_eV": -3.87, "lower_mark_eV": -7.0, "upper_mark_eV": -1.1}}, "shares_within_0.3_eV_of_the_valence_band_top_percent": {"O 2p": 59, "Ru 4d": 37, "Zn 3d": 2, "the rest": 2}, "shares_within_0.3_eV_of_the_conduction_band_bottom_percent": {"Ru 4d": 64, "O 2p": 29, "Zn 3d": 1, "the rest": 6}, "shares_of_the_highest_filled_state_percent": {"O 2p": 63, "Ru 4d": 36, "the rest": 1}, "shares_of_the_lowest_empty_state_percent": {"Ru 4d": 75, "O 2p": 17, "Zn 3d": 1, "the rest": 8}}, "ground_state": {"method": "r²SCAN", "program": "our DFT code", "energy_above_hull_meV_per_atom": 0, "magnetic_order": "antiferromagnetic"}, "notes_on_the_results": {"notes": ["The remaining notes are on the crystal's structure and ground state.", "Without a U, the gap in r²SCAN of a compound with moments on an open d shell can be several times too narrow.", "The ground state leaves out spin–orbit coupling, which is strong on Ru, and can change or remove the moments, and with them the order and any gap."]}, "run_times": {"this_property": ["Our DFT code, r²SCAN single point with density of states (18 atoms, 196 k-points, 864-point k-mesh for the density of states, spin-polarised): 38 s on 16 vCPUs (AMD EPYC)."]}}